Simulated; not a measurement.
{"step": "O2* → 2 O*", "face": "NiSi(111)", "about": "Part of a network of reactions for the thermal atomic layer deposition of NiSi on itself. The slab was cut from the crystal at rev-vdW-DF2's lattice (a = 5.156, b = 3.364, c = 5.600 Å), and is 8.2 Å thick, with its lowest 57% of atoms held and Ni and Si outermost. In rev-vdW-DF2 it had the lowest surface energy, by only 1 to 3%, of 39 endings of 9 low-index faces that aren't polar, each in its smallest cell, at chemical potentials midway between those of the film's equilibria with its two neighbouring solids. In rev-vdW-DF2's tests of this slab with Cl, CO and an adatom, a finer k-mesh than the energies' moved an energy of adsorption by up to 0.01 eV (0.8%), a wider cell (where the site was the same) by 0.009 eV (0.7%), and more held layers by 0.03 eV (2.3%), where the percentages are of those energies' mean size.", "method": "Plane-wave PAW DFT in our DFT code. rev-vdW-DF2 made the structures and vibrations, from starts that learned potentials proposed, and r²SCAN+rVV10, optB88-vdW and RPBE are single points on those structures. optB88-vdW is close kin to rev-vdW-DF2, so their agreement shows little, and RPBE has no dispersion, so it binds large fragments too weakly. A star marks what is adsorbed. Each fragment is alone in its cell on a clean face, where a film that grows is crowded and rough. Energies are electronic, with no zero-point energy unless they say so. The slab is Ni42Si48, with its lowest 51 atoms held, in a cell of 1.16 nm² by 22.5 Å, with a dipole correction. Its k-mesh is 2×2 shifted for structures and 3×3 shifted for energies, which are extrapolated from a Gaussian smearing of 0.2 eV. Each energy had a search for lower electronic states. rev-vdW-DF2's also tested for a magnet, and the other methods have spin only where it found one. Wavenumbers are with the slab held still, so by the reduced mass the stretch of a bond to one of its atoms is too low, by up to about half where that atom is much the lighter. Reactants and products are each at their lowest found, and apart, from runs that aren't among those timed here. For a metal complex that any cycle doses, a whole silane, H2, O2, O3 and N2O, that is only among the forms in which it lands from the gas. Free molecules and solids were relaxed in rev-vdW-DF2 too, in cells and meshes of their own, and each method has one cutoff for them and the slab. Atoms count as bonded within 1.22 times the sum of their covalent radii plus 0.1 Å, and hollows of different stacking aren't told apart.", "search": "The learned potential PET-MAD began 18 scans and 40 guesses with the bonds half made, and refined the lowest, which it also tried at 24 other places. Another learned potential climbed from 32 copies of the lowest tops. DFT tried 3 of the lowest paths, and a lower one may exist. Moves between sites and conformers are taken to be faster than the step. One calculator jumped between all these structures, which is the likely cause of any warning on its trajectory's energy.", "known_errors": ["Against 15 barriers of small molecules on Ru, Rh, Ir and NiAl, derived from measurements (three are those of functionals that match molecular beams, one of them RPBE), the mean absolute error was 0.41 eV (46% of the mean size) in rev-vdW-DF2, 0.50 (55%) in r²SCAN+rVV10, 0.35 (39%) in optB88-vdW and 0.16 (18%) in RPBE. On average rev-vdW-DF2 put the 7 from the gas 0.56 eV (77%) too low, the 5 splittings on the surface 0.29 eV (31%) too low and the 3 recombinations 0.28 eV (22%) too high. In rev-vdW-DF2, 29 differences between them of over 0.2 eV (0.87 on average) were 58% off, and 86% had the right sign. So rev-vdW-DF2 missed our pass mark (0.2 eV and 25%, with differences under 50% off and 85% right in sign). RPBE met it. Trends between faces are barely tested. No measured case had a halogen, a precursor or a large ligand, or was on Mo or a silicide.", "A random 162 steps were searched again on PET-MAD alone, about three times as hard and from another seed. In rev-vdW-DF2 its top was over 0.1 eV lower (about 14% of a typical barrier) in 24, and that much higher in 11. Only 10 of the lower ones were converged saddles that lead to the products, and those were at most 0.5 eV lower.", "As a test of the program alone, VASP made r²SCAN+rVV10 single points on the same structures for 1099 steps of smaller fragments without spin. Its barriers differed from our DFT code's by a mean 0.004 eV (0.6% of their mean size), and by at most 0.03."], "outcome": "The top is a saddle that was converged on DFT's forces, with a negative curvature along its mode. DFT relaxations from its two sides gave the structures before and after it. Those could stop at 0.05 eV/Å, so either may be a shelf and no true minimum.", "top_above_the_reactants_eV": {"rev-vdW-DF2": 0.0, "r²SCAN+rVV10": 0.02, "optB88-vdW": -0.01, "RPBE": 0.01, "range": "0.03 eV, of values near zero (0.03 eV without RPBE)"}, "top_above_the_free_molecule_eV": {"rev-vdW-DF2": -3.15, "r²SCAN+rVV10": -3.15, "optB88-vdW": -3.26, "RPBE": -2.49, "range": "0.77 eV, 26% of their mean size (0.11 eV without RPBE)", "signs": "agree"}, "reaction_energy_eV": {"rev-vdW-DF2": -4.27, "r²SCAN+rVV10": -4.63, "optB88-vdW": -4.3, "RPBE": -4.02, "range": "0.61 eV, 14% of their mean size (0.36 eV without RPBE)", "signs": "agree"}, "rates": {"about": "By transition-state theory, at kT/h over the highest in free energy of the top and the two sides, with no tunnelling, diffusion or count of equivalent paths. Where two fragments meet, a constant is per site, and is to be multiplied by both coverages. The adsorbate's atoms vibrate harmonically on a rigid slab, with imaginary modes and those under 50 cm⁻¹ raised to that, which understates the entropy of what is loosely bound.", "°C": [200, 300, 400], "forward": {"rev-vdW-DF2_zero_point_change_to_the_top_eV": -0.03, "rev-vdW-DF2_prefactor_over_the_top_at_300_°C_per_s": "5.3e+12", "log10_rate_constant_per_s": {"rev-vdW-DF2": [12.9, 12.9, 12.9], "r²SCAN+rVV10": [12.7, 12.8, 12.8], "optB88-vdW": [13.0, 13.0, 13.0], "RPBE": [12.8, 12.8, 12.8], "range": [0.3, 0.2, 0.2], "range_without_RPBE": [0.3, 0.2, 0.2]}}, "backward": {"rev-vdW-DF2_zero_point_change_to_the_top_eV": -0.06, "rev-vdW-DF2_prefactor_over_the_top_at_300_°C_per_s": "1.9e+13", "log10_rate_constant_per_s": {"rev-vdW-DF2": [-31.7, -23.8, -18.3], "r²SCAN+rVV10": [-35.7, -27.1, -21.1], "optB88-vdW": [-32.0, -24.0, -18.4], "RPBE": [-29.2, -21.8, -16.5], "range": [6.5, 5.3, 4.6], "range_without_RPBE": [4.0, 3.3, 2.8]}}, "from_the_gas": {"about": "Of an ideal gas that is trapped at every collision, and then either leaves or takes this step, on 15 sites a nm².", "collisions_per_site_and_s_at_10_Pa": [14000.0, 13000.0, 12000.0], "log10_chance_per_collision": {"rev-vdW-DF2": [0.0, 0.0, 0.0], "r²SCAN+rVV10": [0.0, 0.0, 0.0], "optB88-vdW": [0.0, 0.0, 0.0], "RPBE": [0.0, 0.0, 0.0], "range": [0.0, 0.0, 0.0], "range_without_RPBE": [0.0, 0.0, 0.0]}}}, "in_rev-vdW-DF2": {"apart": {"O2*": "O to 1 Si (×2)", "O*": "O to 2 Si"}, "along_the_path": {"before": {"eV_against_the_top_on_the_structures_mesh": 0.0, "parting_O1–O2_Å": 1.52, "bonded": "O to 1 Si (×2)"}, "top": {"eV_against_the_top_on_the_structures_mesh": 0.0, "parting_O1–O2_Å": 1.56, "bonded": "O to 1 Si (×2)"}, "after": {"eV_against_the_top_on_the_structures_mesh": -2.27, "parting_O1–O2_Å": 3.39, "bonded": "O to 1 Ni and 1 Si (×2)"}}, "at_the_top": {"bonds_to_the_slab_Å": {"O1–Si(s)": [1.72], "O2–Si(s)": [1.69]}, "own_bonds_Å": {"O1–O2": 1.56}, "bader_charge_e": -1.68, "bader_charges_e": {"O1": -0.83, "O2": -0.84}, "work_function_eV": {"clean": 4.92, "with_it": 5.28}, "largest_move_of_a_slab_atom_Å": 0.25, "wavenumbers_cm-1": "96i 138 238 273 526 602", "structure_Å": "O1 0.00 0.00 1.27; O2 1.55 -0.06 1.49; Si(s) -0.65 -0.82 -0.09; Si(s) 2.33 0.09 -0.01"}}, "doubts": ["Some of these results are doubtful; see the notes after them."], "notes_on_the_results": {"doubts": ["On PET-MAD the molecule broke as it landed in 27 of 40 tries, so it probably also has a faster way to split than this one."]}, "run_times": ["a search for a fragment's poses with the learned potential PET-MAD (92 atoms): 504 s on 16 vCPUs (AMD EPYC).", "a search for a step's saddles with the learned potential PET-MAD (92 atoms): 1,267 s on 16 vCPUs (AMD EPYC).", "rev-vdW-DF2 search for a saddle and its ends in our DFT code, with the learned potential PET-MAD choosing the steps (92 atoms): 1,050 s on 16 vCPUs (AMD EPYC).", "rev-vdW-DF2 relaxation of a slab in our DFT code (90 atoms): 40 s on 16 vCPUs (AMD EPYC).", "rev-vdW-DF2 single point on a slab in our DFT code, with a search for lower electronic states, 3 runs (90 to 92 atoms): 17 to 343 s each on 16 vCPUs (AMD EPYC).", "r²SCAN+rVV10 single point on a slab in our DFT code, with a search for lower electronic states, 2 runs (90 to 92 atoms): 106 to 138 s each on 16 vCPUs (AMD EPYC).", "optB88-vdW single point on a slab in our DFT code, with a search for lower electronic states, 2 runs (90 to 92 atoms): 37 to 58 s each on 16 vCPUs (AMD EPYC).", "RPBE single point on a slab in our DFT code, with a search for lower electronic states, 2 runs (90 to 92 atoms): 27 to 38 s each on 16 vCPUs (AMD EPYC).", "searches for saddles and their ends with a learned potential, and not DFT (92 atoms): 15 s on one shared H100.", "rev-vdW-DF2 force constants of an adsorbate by finite differences in our DFT code (92 atoms): 206 s on 16 vCPUs (AMD EPYC)."]}